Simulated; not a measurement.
{"material": "amorphous Sc₀.₈Hf₀.₂O₀.₉₇N₀.₄₂ on 4H-SiC", "family": "amorphous insulators on GaN and silicon carbide", "design": {"channel": "4H-SiC", "host": "Sc", "guest": "Hf", "share": 0.2, "nitrogen": 0.3}, "what": "one cell of amorphous Sc₀.₈Hf₀.₂O₀.₉₇N₀.₄₂", "formula": "Hf9Sc36N18O45", "method": "Quenched from the melt with the learned potential PET-MAD, which also gave the vibrations, and relaxed with its cell in r²SCAN (our DFT code). The gap with vibrations is from one snapshot, so its difference from the gap at rest is noisy. A gap is at Γ. It passes over one filled level for every 20 anions, and up to as many empty ones that are spread over fewer than ten atoms. The optical permittivity is from r²SCAN in VASP.", "check_against_measurements": {"summary": "Barriers for holes were compared with 18 photoemission values from three groups, mostly of simple oxides on GaN. A change of insulator within one group's values was 0.63 eV off, against 1.03 eV for predicting no change, but among the metal oxides alone it was hardly better than predicting no change. Barriers for electrons failed the same check (1.6 eV off, no better than no change), and oxynitrides, the interface's own dipole and the other properties are unchecked.", "properties": {"barrier for holes": {"bar": "missed, with an error in a change of 0.63 eV, where 0.5 was allowed and predicting no change gives 1.03", "least_change_taken_as_resolved": "0.65 eV"}}, "failed": {"barrier for electrons": "an error in a change of 1.63 eV, against a bar of 0.50 and 1.60 for predicting no change"}}, "known_limit": "Against 12 measured cases on GaN and SiC, ten of this method's conduction edges were within about 0.8 eV, as often high as low. MgO's was about 3 eV too low, and that of an oxide of Al and Ti 1.5 eV too high. So a change in the barrier for electrons between insulators was no better than predicting none.", "caveats": ["By our own rule, a cell is partly crystallised if its cations' strongest Bragg peak is over half a perfect crystal's. Glassy ones have 0.15 to 0.4 of it, and some lie between.", "The hybrid's gaps of these glasses can miss those of real films by about 2 eV either way. Silica's is 9.9 eV against a measured 8.9 (Afanas'ev and Stesmans, 2000), and MgO's barriers on GaN are 2.3 eV for holes and 0.1 for electrons, against a measured 1.2 and 2.8 (Supardan and colleagues, 2019)."], "quench_ps": 13.8, "partly_crystallised": false, "gap_ev": {"r2scan": 3.036, "hse06": 3.704, "dielectric_dependent_pbe0": 4.015, "dielectric_dependent_pbe0_with_vibrations": 3.78}, "cations": {"Hf": {"anions_around": 5.889, "median_bond_angstrom": 2.124}, "Sc": {"anions_around": 5.639, "median_bond_angstrom": 2.126}}, "largest_force_left_ev_angstrom": 0.03, "structure_from_learned_potential": {"lattice_angstrom": [[11.138, 0.0, 0.0], [0.0, 11.138, 0.0], [0.0, 0.0, 11.138]], "sites_fractional": [["O", 0.827, 0.1325, 0.6629], ["Hf", 0.2589, 0.891, 0.7328], ["O", 0.2344, 0.4953, 0.7805], ["O", 0.0761, 0.504, 0.2773], ["Sc", 0.4081, 0.4495, 0.2371], ["Hf", 0.5038, 0.2395, 0.4659], ["N", 0.4826, 0.1092, 0.3383], ["Sc", 0.1926, 0.2393, 0.1406], ["Hf", 0.0253, 0.0612, 0.3193], ["O", 0.3885, 0.5555, 0.593], ["O", 0.963, 0.8248, 0.9585], ["Sc", 0.3162, 0.6108, 0.8907], ["Sc", 0.5083, 0.7112, 0.6892], ["O", 0.6638, 0.8054, 0.7323], ["O", 0.3522, 0.1625, 0.05], ["O", 0.0111, 0.5081, 0.8281], ["Sc", 0.477, 0.9451, 0.4563], ["Sc", 0.928, 0.1535, 0.0681], ["N", 0.891, 0.4031, 0.4908], ["N", 0.7401, 0.1506, 0.132], ["O", 0.6199, 0.5717, 0.6415], ["O", 0.6455, 0.0086, 0.8102], ["O", 0.1587, 0.6769, 0.9597], ["O", 0.4041, 0.9917, 0.8217], ["N", 0.8326, 0.7559, 0.2541], ["Sc", 0.3269, 0.3666, 0.6682], ["Sc", 0.0266, 0.6944, 0.8431], ["O", 0.2724, 0.3413, 0.2653], ["N", 0.5753, 0.0525, 0.5791], ["O", 0.1144, 0.773, 0.7042], ["N", 0.3165, 0.9282, 0.5607], ["O", 0.9782, 0.9885, 0.1466], ["O", 0.7854, 0.4247, 0.7599], ["Sc", 0.7256, 0.4172, 0.3979], ["Sc", 0.6837, 0.0867, 0.9735], ["Sc", 0.6808, 0.1082, 0.3116], ["Sc", 0.2127, 0.8254, 0.3784], ["N", 0.137, 0.4578, 0.5535], ["O", 0.6521, 0.9236, 0.3033], ["O", 0.4989, 0.7064, 0.8946], ["Sc", 0.5319, 0.566, 0.0161], ["O", 0.2088, 0.0778, 0.2343], ["Sc", 0.8107, 0.8531, 0.8772], ["Sc", 0.1797, 0.3299, 0.4269], ["O", 0.0672, 0.1875, 0.4549], ["N", 0.3048, 0.237, 0.5298], ["O", 0.8574, 0.0919, 0.9075], ["O", 0.9264, 0.5729, 0.079], ["Sc", 0.7744, 0.6698, 0.6601], ["Hf", 0.5051, 0.5808, 0.4548], ["O", 0.5084, 0.3026, 0.6537], ["Sc", 0.7015, 0.336, 0.0953], ["Sc", 0.1259, 0.3635, 0.8753], ["Hf", 0.2546, 0.1038, 0.8984], ["N", 0.3504, 0.5815, 0.0825], ["O", 0.869, 0.3293, 0.9927], ["Sc", 0.8122, 0.2576, 0.8181], ["Sc", 0.8019, 0.9156, 0.1855], ["O", 0.3899, 0.6225, 0.3266], ["Sc", 0.9838, 0.0775, 0.7655], ["N", 0.6888, 0.2432, 0.439], ["O", 0.9933, 0.2743, 0.7602], ["Sc", 0.8627, 0.2085, 0.4922], ["Sc", 0.3826, 0.0362, 0.2062], ["O", 0.1282, 0.699, 0.4755], ["N", 0.788, 0.4298, 0.2272], ["N", 0.2, 0.7648, 0.1928], ["Sc", 0.6015, 0.4197, 0.7495], ["Sc", 0.5247, 0.8768, 0.928], ["O", 0.9388, 0.6313, 0.6015], ["O", 0.2025, 0.926, 0.9243], ["Hf", 0.204, 0.0771, 0.5428], ["O", 0.8029, 0.8238, 0.5412], ["O", 0.5181, 0.385, 0.103], ["O", 0.3797, 0.8776, 0.3134], ["Sc", 0.1065, 0.8628, 0.0606], ["Hf", 0.7569, 0.6083, 0.181], ["Sc", 0.856, 0.5109, 0.9224], ["Hf", 0.3921, 0.7435, 0.1815], ["Sc", 0.9982, 0.8181, 0.5634], ["Sc", 0.0123, 0.5502, 0.4374], ["N", 0.8542, 0.0625, 0.3695], ["O", 0.5794, 0.6698, 0.157], ["N", 0.088, 0.9427, 0.4473], ["Sc", 0.9685, 0.4327, 0.6549], ["Sc", 0.9659, 0.414, 0.1672], ["O", 0.9032, 0.9162, 0.7253], ["N", 0.159, 0.0538, 0.718], ["Sc", 0.4473, 0.3037, 0.9519], ["N", 0.5112, 0.4118, 0.3904], ["N", 0.3077, 0.2633, 0.8253], ["O", 0.541, 0.7678, 0.5089], ["O", 0.3346, 0.7243, 0.7431], ["Hf", 0.7242, 0.9696, 0.6428], ["Sc", 0.162, 0.5922, 0.1253], ["O", 0.471, 0.4695, 0.8628], ["O", 0.1329, 0.4048, 0.0507], ["O", 0.6971, 0.9003, 0.015], ["Sc", 0.5153, 0.1235, 0.7365], ["O", 0.0191, 0.2354, 0.2055], ["O", 0.8356, 0.6757, 0.8324], ["Sc", 0.2158, 0.6132, 0.6199], ["Sc", 0.7113, 0.7822, 0.3918], ["O", 0.6795, 0.6022, 0.3807], ["O", 0.1027, 0.1723, 0.9701], ["O", 0.4368, 0.8961, 0.0799], ["O", 0.7018, 0.5166, 0.0123], ["N", 0.6166, 0.2465, 0.8823]]}, "structure_after_r2scan": {"lattice_angstrom": [[11.107, -0.009, 0.28], [-0.009, 11.214, 0.16], [0.28, 0.16, 11.055]], "sites_fractional": [["O", 0.8302, 0.1518, 0.6633], ["Hf", 0.2567, 0.8916, 0.7362], ["O", 0.2377, 0.4966, 0.7849], ["O", 0.0722, 0.5024, 0.2786], ["Sc", 0.4033, 0.4513, 0.2341], ["Hf", 0.5012, 0.2434, 0.4582], ["N", 0.4879, 0.1078, 0.3349], ["Sc", 0.1885, 0.2359, 0.1446], ["Hf", 0.0166, 0.0568, 0.333], ["O", 0.3885, 0.5525, 0.5945], ["O", 0.9474, 0.8361, 0.9649], ["Sc", 0.3128, 0.6119, 0.8937], ["Sc", 0.5099, 0.7024, 0.6873], ["O", 0.6552, 0.7869, 0.7467], ["O", 0.3492, 0.1593, 0.0489], ["O", 0.0142, 0.513, 0.8279], ["Sc", 0.48, 0.9398, 0.4561], ["Sc", 0.9262, 0.1524, 0.0711], ["N", 0.8904, 0.4157, 0.4925], ["N", 0.742, 0.1427, 0.1368], ["O", 0.6237, 0.565, 0.6324], ["O", 0.6505, 0.0018, 0.8137], ["O", 0.156, 0.6837, 0.9688], ["O", 0.4046, 0.9919, 0.8134], ["N", 0.8365, 0.7479, 0.2431], ["Sc", 0.3276, 0.3668, 0.6659], ["Sc", 0.0202, 0.6983, 0.8623], ["O", 0.2679, 0.3402, 0.2623], ["N", 0.5905, 0.04, 0.5672], ["O", 0.1102, 0.7745, 0.7151], ["N", 0.316, 0.9317, 0.5574], ["O", 0.9723, 0.9881, 0.1622], ["O", 0.7869, 0.4303, 0.7623], ["Sc", 0.7231, 0.4251, 0.4015], ["Sc", 0.6805, 0.0827, 0.9769], ["Sc", 0.6865, 0.1002, 0.3212], ["Sc", 0.2163, 0.8295, 0.378], ["N", 0.1397, 0.4599, 0.5568], ["O", 0.6673, 0.9193, 0.2985], ["O", 0.4819, 0.705, 0.8979], ["Sc", 0.531, 0.5642, 0.0093], ["O", 0.2058, 0.0778, 0.2483], ["Sc", 0.7986, 0.8596, 0.8588], ["Sc", 0.177, 0.332, 0.4291], ["O", 0.0632, 0.1883, 0.4571], ["N", 0.3037, 0.2403, 0.5257], ["O", 0.858, 0.0942, 0.9092], ["O", 0.9259, 0.5708, 0.0729], ["Sc", 0.7733, 0.6629, 0.6677], ["Hf", 0.4981, 0.584, 0.4472], ["O", 0.5093, 0.2931, 0.6484], ["Sc", 0.6971, 0.3324, 0.1033], ["Sc", 0.1257, 0.3645, 0.8788], ["Hf", 0.2548, 0.1058, 0.8973], ["N", 0.3478, 0.5791, 0.0856], ["O", 0.8683, 0.3281, 0.996], ["Sc", 0.8127, 0.2613, 0.8247], ["Sc", 0.8023, 0.8989, 0.158], ["O", 0.3847, 0.6256, 0.3243], ["Sc", 0.9845, 0.0868, 0.7618], ["N", 0.6915, 0.2493, 0.4334], ["O", 0.9964, 0.279, 0.7641], ["Sc", 0.8671, 0.2313, 0.4945], ["Sc", 0.3837, 0.0373, 0.2058], ["O", 0.1346, 0.7011, 0.481], ["N", 0.7847, 0.427, 0.2272], ["N", 0.1995, 0.7697, 0.1954], ["Sc", 0.6036, 0.4106, 0.7386], ["Sc", 0.5268, 0.8754, 0.9121], ["O", 0.9419, 0.6291, 0.6058], ["O", 0.1978, 0.9277, 0.9251], ["Hf", 0.2073, 0.0791, 0.5395], ["O", 0.8091, 0.8119, 0.5402], ["O", 0.5124, 0.3809, 0.0996], ["O", 0.3873, 0.8758, 0.3085], ["Sc", 0.0982, 0.8619, 0.0644], ["Hf", 0.7521, 0.6047, 0.1774], ["Sc", 0.8544, 0.5082, 0.9227], ["Hf", 0.3951, 0.7479, 0.1738], ["Sc", 0.001, 0.8138, 0.5724], ["Sc", 0.0192, 0.5573, 0.4405], ["N", 0.8473, 0.0529, 0.4247], ["O", 0.5749, 0.6697, 0.1475], ["N", 0.0882, 0.9416, 0.4523], ["Sc", 0.9697, 0.4394, 0.6606], ["Sc", 0.9655, 0.413, 0.1684], ["O", 0.9041, 0.929, 0.7098], ["N", 0.1623, 0.0586, 0.7186], ["Sc", 0.4472, 0.3018, 0.9499], ["N", 0.5084, 0.4148, 0.3852], ["N", 0.3036, 0.2695, 0.8287], ["O", 0.5404, 0.7633, 0.5055], ["O", 0.3325, 0.726, 0.7382], ["Hf", 0.7647, 0.9922, 0.5893], ["Sc", 0.1631, 0.5958, 0.1343], ["O", 0.4775, 0.4678, 0.8571], ["O", 0.1311, 0.4027, 0.0535], ["O", 0.6929, 0.8952, 0.0101], ["Sc", 0.5343, 0.1083, 0.7273], ["O", 0.0092, 0.2313, 0.2124], ["O", 0.8364, 0.679, 0.8366], ["Sc", 0.2148, 0.613, 0.6281], ["Sc", 0.7195, 0.7774, 0.3897], ["O", 0.6745, 0.6039, 0.3673], ["O", 0.103, 0.1716, 0.977], ["O", 0.4399, 0.9035, 0.0723], ["O", 0.6992, 0.5116, 0.0167], ["N", 0.6202, 0.2435, 0.8825]]}, "run_times": ["r²SCAN and HSE06 on the channel's crystal in our DFT code (8 atoms): 8 s on 16 vCPUs (Intel Xeon).", "melt, quench and vibrations of the glass with PET-MAD, 6 runs (108 atoms): 2,408 to 2,634 s each on 4 vCPUs (AMD EPYC).", "r²SCAN relaxation of the glass in our DFT code, 6 runs (108 atoms): 141 to 723 s each on 16 vCPUs (AMD EPYC, Intel Xeon).", "levels of the glass in our DFT code, once with HSE06 and twice with dielectric-dependent PBE0, 6 runs (108 atoms): 315 to 1,422 s each on 16 vCPUs (AMD EPYC, Intel Xeon).", "melt and quench of the insulator on the channel with PET-MAD, 10 runs (286 atoms): 1,500 to 2,604 s each on 16 vCPUs (AMD EPYC).", "r²SCAN relaxation of the stack in our DFT code, 10 runs (382 atoms): 247 to 513 s each on 16 vCPUs (AMD EPYC, Intel Xeon)."]}